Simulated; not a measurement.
{"formula": "CoCO3", "space_group": "R-3c", "property": "relaxed structure and ground state", "method": {"name": "vdW-DF-cx", "program": "VASP 6.6.1", "in_general": "The crystal is relaxed with density functional theory in VASP, a plane-wave PAW code, using vdW-DF-cx, a nonlocal van der Waals functional, with spin. DFT starts from a learned potential's guess (PET-MAD or PET-OMat) where that lies near the starting structure, and from the starting structure too where the guess goes far. A few collinear magnetic orders are tried wherever a moment survives, and the relaxation keeps the starting symmetry unless such an order lowers it. All this is at 0 K, for perfectly ordered crystals, without zero-point energy, spin–orbit coupling or a Hubbard U. VASP gives the energies, forces and stresses, and our own optimiser moves the atoms and the cell, with the stress corrected for the finite cutoff.", "caveats": ["This functional's exchange is a GGA's, which makes a magnetic insulator's gap far too narrow, or closes it. In our test rev-vdW-DF2 gave NiCl₂ 1.0 eV, where HSE06 gave 4.2."]}, "notes": ["This functional's exchange is a GGA's, which makes a magnetic insulator's gap far too narrow, or closes it. In our test rev-vdW-DF2 gave NiCl₂ 1.0 eV, where HSE06 gave 4.2."], "values": {"volume_Å3_per_atom": 9.13, "density_g_per_cm3": 4.33, "formation_energy_eV_per_atom": -1.145, "band_gap_eV": 0.25, "least_direct_gap_eV": 0.39, "magnetic_order": "antiferromagnetic", "net_spin_moment_μB_per_formula_unit": 0.0, "largest_atomic_spin_moment_μB": 2.45}, "structure": {"cell": {"a": 4.641, "c": 14.679}, "sites": [["Co", "6b", 0, 0, 0], ["C", "6a", 0, 0, 0.25], ["O", "18e", 0.2793, 0, 0.25]], "relaxed_in": "vdW-DF-cx", "starting_structure": "a measured one from the Crystallography Open Database", "before_relaxation": {"space_group": "R-3c", "cell": {"a": 4.662, "c": 14.963}, "sites": [["Co", "6b", 0, 0, 0], ["C", "6a", 0, 0, 0.25], ["O", "18e", 0.2766, 0, 0.25]]}}, "measured": ["Measured at an unlisted temperature: a = 4.662 Å and c = 14.963 Å (Pertlik, Acta Crystallographica C, 1986; COD 9007713). The relaxed volume is 2.8% smaller. In the measured cell, the relaxed fractional coordinates put every atom within 0.02 Å of its measured place."], "notes_on_the_results": {"notes": ["Relaxed CoCO₃: space group R-3c, 10 atoms in the primitive cell, 9.13 Å³ per atom, 4.33 g/cm³", "Neighbours: Co has 6 O at 2.08 Å [CoO₆ octahedron]. C has 3 O at 1.30 Å. O has 1 C at 1.30 Å and 2 Co at 2.08 Å. The shortest Co–Co distance is 3.63 Å.", "Formation energy: −1.145 eV per atom, from ferromagnetic hcp Co (space group P6_3/mmc), graphite (space group P6_3/mmc) and O₂ molecules.", "Magnetism: antiferromagnetic, with no net moment. Spins are opposed in all of the Co–Co pairs at 3.63 Å and in none at 4.64 Å. The spins form alternating (001) layers, 2.4 Å apart. The moments within atomic spheres, whose radii are about 0.4 of each atom's shortest bond and so grow with it, are Co ±2.45 μB.", "This is the lowest state found from seven collinear starts. On the structure relaxed from parallel spins, rougher runs with fewer k-points give the states these energies in meV per Co, by the share of Co–Co pairs that are opposed: this order (all at 3.63 Å and none at 4.64 Å), −15.5; 1/3 at 3.63 Å and 2/3 at 4.64 Å, −15.5; half at 3.63 Å and 2/3 at 4.64 Å, −11.9; 2/3 at 3.63 Å and 2/3 at 4.64 Å, −10.7; parallel, 0. With each relaxed and with the full k-points, this state lies 15.5 meV per Co below parallel spins. The list leaves out further states, from −8.1 up.", "Band gap (vdW-DF-cx): 0.25 eV, indirect, from a point near k = (0.13, 0.28, 0.72) to the zone-boundary point k = (0, 0, 1.5). The least direct gap is 0.39 eV, at the zone-boundary point k = (0, 0, 1.5). Here k is in the reciprocal axes of the conventional cell."]}, "run_times": {"this_calculation": ["VASP, vdW-DF-cx single point, 9 runs (10 atoms): from 29 s (108 k-points, light settings) to 2.4 min (256 k-points, spin-polarised) on 16 vCPUs, summing to 9.5 min.", "VASP, vdW-DF-cx single point, 5 runs (20 atoms, spin-polarised): from 42 s (50 k-points, light settings) to 5.2 min (128 k-points) on 32 vCPUs (AMD EPYC), summing to 9.8 min.", "The learned potential PET-OMat, finite-difference Hessian to precondition DFT's relaxation, 3 runs: from 7 s (10 atoms) to 13 s (20 atoms) on 4 vCPUs (AMD EPYC), summing to 32 s.", "VASP, vdW-DF-cx relaxation, 2 runs (10 atoms, spin-polarised): 3.0 min (100 k-points, 4 steps) and 4.6 min (256 k-points, 3 steps) on 16 vCPUs (AMD EPYC).", "VASP, vdW-DF-cx relaxation (20 atoms, 128 k-points, spin-polarised, 3 steps): 15 min on 32 vCPUs (AMD EPYC).", "VASP, vdW-DF-cx single point with band energies (10 atoms, 256 k-points, bands at 311 k-points, spin-polarised): 3.7 min on 16 vCPUs (AMD EPYC).", "Together these used 19 vCPU-hours."]}}